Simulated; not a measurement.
{"formula": "NaTl2AcBr6", "space_group": "P2_1/c", "property": "relaxed structure and formation energy", "method": {"name": "r²SCAN+rVV10", "program": "our DFT code", "known_error": "On compounds with a large volume per atom in our tests, it missed measured formation enthalpies by 0.06 eV per atom and volumes by 1.7% on average."}, "notes": ["The values with spin–orbit coupling rest on a further run, with no atom moved. All the others leave it out. In our tests on six compounds, our DFT code and VASP differed by 0.01 eV per atom on average in the coupling's effect on the formation energy.", "The hull is built from a list of measured and predicted phases of these elements, in the same method. Most of those were relaxed by a learned potential and then loosely by DFT, which in a few left the potential's cell as it was.", "Without spin–orbit coupling, which lowers free atoms of Tl, Pb, Bi and Po, the cohesive energy is too high.", "A label such as Br1 counts that element's sites, in the structure's order.", "The formation energy is relative to bcc Na, hcp Tl, fcc Ac and solid Br₂.", "Our list of phases has no other structure of this formula, so none was compared.", "Actinium has no stable isotope, so this crystal is radioactive.", "Without spin–orbit coupling, the gap in r²SCAN+rVV10 of a halide of Tl or Pb is typically about 10% too narrow.", "With spin–orbit coupling a gap in r²SCAN+rVV10 is usually too narrow, so it needn't be nearer the real one than the gap without."], "values": {"formation_energy_eV_per_atom": -1.646, "energy_above_hull_meV_per_atom": 61, "cohesive_energy_eV_per_atom": 3.5, "band_gap_eV": 4.13, "gap_is_direct": false, "least_direct_gap_eV": 4.16, "density_g_per_cm3": 5.48, "volume_Å3_per_atom": 34.5, "magnetic_order": "none", "formation_energy_with_spin_orbit_eV_per_atom": -1.608, "band_gap_with_spin_orbit_eV": 3.75, "least_direct_gap_with_spin_orbit_eV": 3.81, "dimensions_of_bonding": 3, "is_polar": false, "nearest_neighbours_Å": {"Na–Br": 2.91, "Ac–Br": 3.02, "Tl–Br": 3.24}, "neighbours": {"Na": "6 Br (2 at 2.91, 2 at 2.93 and 2 at 2.95 Å) [NaBr₆ octahedron, angles 86 to 94°]", "Tl": "7 Br at 3.24 to 3.74 Å [1 more Br at 3.95 Å]", "Ac": "6 Br (4 at 3.02 and 2 at 3.03 Å) [AcBr₆ octahedron]", "Br1": "1 Na at 2.95 Å, 1 Ac at 3.03 Å and 3 Tl (1 at 3.30, 1 at 3.56 and 1 at 3.74 Å)", "Br2": "1 Na at 2.93 Å, 1 Ac at 3.02 Å and 2 Tl at 3.30 and 3.53 Å", "Br3": "1 Na at 2.91 Å, 1 Ac at 3.02 Å and 2 Tl at 3.24 and 3.33 Å"}, "lowest_mixture_of_other_formulas": [{"formula": "Tl2AcBr5", "space_group": "Pnma", "share_of_atoms": 0.8, "formation_energy_eV_per_atom": -1.684, "structure_is_from": "Alexandria"}, {"formula": "NaBr", "space_group": "Fm-3m", "share_of_atoms": 0.2, "formation_energy_eV_per_atom": -1.8, "structure_is_from": "the Materials Project"}], "energy_above_that_mixture_meV_per_atom": 61}, "structure": {"cell": {"a": 7.466, "b": 8.328, "c": 13.193, "beta": 122.74}, "sites": [["Na", "2a", 0, 0, 0], ["Tl", "4e", 0.2061, 0.0957, 0.746], ["Ac", "2d", 0.5, 0, 0.5], ["Br", "4e", 0.1069, 0.186, 0.4424], ["Br", "4e", 0.2657, 0.6834, 0.4398], ["Br", "4e", 0.3751, 0.0364, 0.2418]], "relaxed_in": "r²SCAN+rVV10", "before_relaxation": {"source": "a calculated one from the Alexandria database", "space_group": "P2_1/c", "cell": {"a": 7.859, "b": 8.375, "c": 13.631, "beta": 123.43}, "sites": [["Na", "2a", 0, 0, 0], ["Tl", "4e", 0.2111, 0.0804, 0.7412], ["Ac", "2d", 0.5, 0, 0.5], ["Br", "4e", 0.128, 0.1928, 0.4422], ["Br", "4e", 0.2448, 0.6973, 0.4337], ["Br", "4e", 0.3758, 0.0419, 0.247]]}}, "notes_on_the_results": {"notes": ["DFT reaches this structure both by itself and after a learned potential has taken the relaxation's first steps. No distortion of lower symmetry was looked for, except any that an order of spins or orbitals brings, so the crystal may be unstable against one.", "Through its 6 Br, Na shares faces with 2 Tl, edges with 2 Tl, and corners with 4 Tl and 6 Ac. Through its 7 Br, Tl shares a face with 1 Na, edges with 1 Na, 3 Tl and 3 Ac, and corners with 2 Na, 4 Tl and 1 Ac. Through its 6 Br, Ac shares edges with 6 Tl, and corners with 6 Na and 2 Tl.", "No moments survive from a start with parallel spins.", "The band gap is indirect, from Γ to the zone-boundary point k = (0.5, 0, 0). The least direct gap lies at Γ. Here k is in the reciprocal axes of the conventional cell."]}, "run_times": {"relaxation_and_ground_state": ["The learned potential PET-MAD, first guess at the structure, which DFT may not use (20 atoms): 11 s on 4 vCPUs (Intel Xeon).", "Our DFT code, r²SCAN+rVV10 single point, 2 runs (20 atoms, 18 k-points, spin-polarised): 54 to 75 s each on 16 vCPUs (Intel Xeon).", "Our DFT code, r²SCAN+rVV10 single point (20 atoms, 12 k-points): 2.3 min on 4 vCPUs (Intel Xeon).", "Our DFT code, r²SCAN+rVV10 relaxation, 4 runs (20 atoms): from 76 s (60 k-points, 2 steps) to 4.7 min (18 k-points, 11 steps) on 16 vCPUs (Intel Xeon), summing to 9.8 min.", "Our DFT code, r²SCAN+rVV10 single point with band energies, 2 runs (20 atoms, 18 k-points): 35 s (bands at 20 k-points) and 39 s (bands at 44 k-points) on 16 vCPUs (Intel Xeon).", "Our DFT code, r²SCAN+rVV10+SOC single point with band energies, 2 runs (20 atoms, 12 k-points): 4.5 min (bands at 11 k-points) and 42 min (with a search for the band edges over many further k-points) on 16 vCPUs (Intel Xeon).", "Together these used 16 vCPU-hours."]}}